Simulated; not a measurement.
{"formula": "Hf2CoB2", "space_group": "Cmmm", "property": "magnetic ground state among collinear orders", "method": {"name": "r²SCAN", "program": "dft", "known_error": "On metals of V to Ni other than oxides and halides in our tests, it told rightly whether a magnet has a net moment or is an antiferromagnet in 82 of 96, made strong magnets' net moments 14% too large on average, and gave moments to 13 of 22 that have no magnetic order. Its competing phases and elements may have used any of our builds. Put on one zero, their energies agreed within 0.13 meV per atom in nine of ten, but about one magnetic run in fifty ended in another state."}, "notes": ["The moments are spins alone, and a site's is that within a sphere whose radius is about 0.4 of its atom's shortest bond.", "The values with spin–orbit coupling rest on a further run, with no atom moved and the spins started along c. All the others leave it out.", "The polarisation is averaged over about 0.1 eV.", "Moments that are too large can reverse the polarisation's sign, as they do in iron.", "r²SCAN puts the magnetic metals Cr, Fe and Co too low in energy beside many of their compounds, so one that has been made can seem unstable, most of all where that element is among its competing phases.", "In our tests r²SCAN made most magnetic metals' net moments too large, a few by over half. A weak moment can be several times too large, and even a large one may not be real."], "caution": "Some of these results are doubtful; see the notes after them.", "values": {"magnetic_order": "ferromagnetic", "kind_of_order_is_decided_in_this_method": false, "net_moment_μB_per_formula_unit": 1.22, "magnetisation_T": 0.23, "site_moments_μB": {"Hf": -0.03, "Co": 1.5}, "spin_polarisation_at_fermi_level_percent": 50, "with_spin_orbit": {"sizes_of_spin_moments_μB": {"Co": 1.49}, "net_spin_moment_μB_per_formula_unit": 1.17}, "without_it_on_the_same_k_points": {"sizes_of_spin_moments_μB": {"Co": 1.49}, "net_spin_moment_μB_per_formula_unit": 1.17}, "list_of_orders": [{"order": "parallel spins", "energy_meV_per_magnetic_atom": 0}, {"order": "spins opposed in none of the Co–Co pairs at 3.14 Å, half at 3.39 Å and none at 6.04 Å", "energy_meV_per_magnetic_atom": 4.2}, {"order": "spins opposed in none of the Co–Co pairs at 3.14 Å, none at 3.39 Å and all at 6.04 Å", "energy_meV_per_magnetic_atom": 30}, {"order": "spins opposed in none of the Co–Co pairs at 3.14 Å, all at 3.39 Å and none at 6.04 Å", "energy_meV_per_magnetic_atom": 48}, {"order": "spins opposed in all of the Co–Co pairs at 3.14 Å, none at 3.39 Å and half at 6.04 Å", "energy_meV_per_magnetic_atom": 79}]}, "structure": {"cell": {"a": 3.143, "b": 11.67, "c": 3.389}, "sites": [["Hf", "4i", 0, 0.1335, 0], ["Co", "2c", 0.5, 0, 0.5], ["B", "4j", 0, 0.2885, 0.5]], "relaxed_in": "r²SCAN", "starting_structure": "a calculated one from the Open Quantum Materials Database"}, "ground_state": {"method": "r²SCAN", "program": "dft", "energy_above_hull_meV_per_atom": 57}, "notes_on_the_results": {"notes": ["By their coarse meshes of k-points, the list's energies can be several meV off.", "The magnetic order is undecided, since the lowest states are too close to rank with confidence. One of them has opposed spins and no net moment, and the values are for another.", "This is the lowest state found from nine collinear starts. The list's distances and energies, per Co, are from rougher runs with fewer k-points, on the structure relaxed from parallel spins. With the two compared states relaxed and with the full k-points, the best other state lies 2.6 meV per Co higher. The best other state turns over less often than the simplest orders do, as with two layers up and two down, or unevenly, as with one spin in four. Against parallel spins, the lowest of the simplest lies at +23 meV per Co with the full k-points. The list leaves out further states, from +71 up."]}}